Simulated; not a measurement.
{"formula": "Ag2SeO4", "space_group": "Fddd", "property": "spin–orbit splittings at the band edges", "method": {"name": "r²SCAN with spin–orbit coupling", "program": "dft", "known_error": "In our tests on 11 semiconductors with no atom heavier than tellurium, r²SCAN's split-off energies were typically 5% under the measured ones (in Carrier and Wei, arXiv:cond-mat/0403409), while its gaps are usually too narrow, and its spin splittings have had only one test against measurement (Sakano et al., arXiv:1205.3005)."}, "notes": ["The bands, and so the gap, were made self-consistent with spin–orbit coupling, with no atom moved.", "The crystal has an inversion, which with time reversal keeps every level twofold, so no band's spins are split.", "Coordinates of k are in the reciprocal axes of the conventional cell.", "The remaining notes are on the crystal's structure and ground state.", "r²SCAN puts Cu's and Ag's filled d levels too high, so such a compound's gap is typically 0.8 to 1.5 eV too narrow, and can close."], "caution": "The crystal's structure or ground state is in some doubt; see the notes after the results.", "values": {"r²SCAN_gap_without_the_coupling_eV": 0.91, "r²SCAN_gap_with_the_coupling_eV": 0.88, "valence_top_at": "near k = (0, 0, 0.81)", "conduction_bottom_at": "Γ", "valence_spin_splitting_meV": 0, "valence_spin_splitting_coefficient_α_eV_Å": 0, "conduction_spin_splitting_meV": 0, "conduction_spin_splitting_coefficient_α_eV_Å": 0}, "structure": {"origin_choice": 2, "cell": {"a": 5.819, "b": 11.057, "c": 12.827}, "sites": [["Ag", "16f", 0.125, 0.4271, 0.125], ["Se", "8a", 0.125, 0.125, 0.125], ["O", "32h", 0.0347, 0.2856, 0.4491]], "relaxed_in": "r²SCAN", "starting_structure": "a measured one from the Crystallography Open Database"}, "ground_state": {"method": "r²SCAN", "program": "dft", "energy_above_hull_meV_per_atom": 0, "magnetic_order": "none"}, "notes_on_the_results": {"notes": ["Without the coupling, neither edge is a threefold level that lies clear of the other bands, so no split-off energy is given.", "The remaining notes are on the crystal's structure and ground state.", "Its cell's b ends 6% longer than in the measured structure from which it began, which is beyond the usual error."]}, "run_times": {"this_property": ["r²SCAN+SOC single point with band energies (14 atoms, 96 k-points, with a search for the band edges): 4.6 min on 16 vCPUs (AMD EPYC)."]}}